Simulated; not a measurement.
{"formula": "C4H8CrO5", "space_group": "C2/c", "property": "orbital make-up of the electronic states", "method": {"name": "r²SCAN+U+rVV10 (U = 1 eV on Cr), with Löwdin's projections of the states", "program": "our DFT code", "known_error": "In our tests on eleven compounds of Cr to Ni, VASP's U, which acts on other orbitals than our DFT code's, gave the d states 1 to 9 points more of the valence edge, in one made the lowest empty state another band's, and moved the d states' centre up by up to 0.4 eV and the anion's p down by up to 0.6 in the five where those were compared, while another choice of orbitals often changes a share by 10 to 60% of itself."}, "notes": ["Our DFT code projects the states on free atoms' orbitals, made orthogonal by Löwdin's method, and our own script averages over energy, so counts and shares are approximate.", "A shell's centre is the mean energy of the middle 80% of its filled states, over all its element's atoms, and its marks are the means around their 10% and 90% points. Its count includes its share of the bonds, so a formally empty shell has one too.", "What a shell has below the lowest energy that is counted, as in the 2s bands of N, O and F, is left out, so its count can be short.", "Energies are from the valence-band top, and states are counted down to −12 eV. A shell may have gaps between its marks, so its centre is a mean and needn't be a level. Weight in a distant band can pull a mark far out, and the centre too.", "The U lowers the filled states of the shell that it acts on and raises the empty ones, so these figures depend on its size.", "The shares of the highest filled and the lowest empty state are means over any states that are degenerate with them. Those within 0.3 eV can differ, since a flatter band nearby can outweigh that state.", "The rest of the states lies in shells that aren't named, such as most elements' outer s, or in no orbital, as between the atoms. Most metals' empty p shells aren't projected on, so their neighbours' counts and shares take in part of that weight.", "The remaining notes are on the crystal's structure and ground state.", "In our tests on oxides, the gap in r²SCAN with a U missed measured ones by 0.5 eV on average, and was about as often too wide as too narrow.", "r²SCAN+U+rVV10 can choose the wrong magnetic order, or give one to a crystal that really has none."], "caution": "The crystal's structure or ground state is in some doubt; see the notes after the results.", "values": {"filled_shells": {"Cr 3d": {"electrons_per_atom": 4.4, "centre_eV": -1.29, "lower_mark_eV": -5.6, "upper_mark_eV": -0.1}, "H 1s": {"electrons_per_atom": 0.6, "centre_eV": -6.51, "lower_mark_eV": -9.6, "upper_mark_eV": -4.6}, "C 2p": {"electrons_per_atom": 2.5, "centre_eV": -6.42, "lower_mark_eV": -8.4, "upper_mark_eV": -4.1}, "O 2p": {"electrons_per_atom": 4.8, "centre_eV": -5.27, "lower_mark_eV": -9.1, "upper_mark_eV": -2.8}}, "shares_within_0.3_eV_of_the_valence_band_top_percent": {"Cr 3d": 78, "O 2p": 9, "the rest": 13}, "shares_within_0.3_eV_of_the_conduction_band_bottom_percent": {"C 2p": 41, "Cr 3d": 24, "O 2p": 22, "H 1s": 7, "the rest": 5}, "shares_of_the_highest_filled_state_percent": {"Cr 3d": 78, "O 2p": 10, "the rest": 12}, "shares_of_the_lowest_empty_state_percent": {"C 2p": 42, "Cr 3d": 22, "O 2p": 22, "H 1s": 8, "the rest": 5}}, "structure": {"cell": {"a": 12.997, "b": 8.464, "c": 13.682, "beta": 116.8}, "sites": [["Cr", "8f", 0.0477, 0.0814, 0.4564], ["H", "8f", 0.061, 0.4916, 0.4177], ["H", "8f", 0.0953, 0.3936, 0.8259], ["H", "8f", 0.1195, 0.157, 0.3005], ["H", "8f", 0.1416, 0.3926, 0.2068], ["H", "8f", 0.1799, 0.4281, 0.6625], ["H", "8f", 0.1914, 0.2856, 0.3854], ["H", "8f", 0.1988, 0.4203, 0.9622], ["H", "8f", 0.2413, 0.3935, 0.1504], ["C", "8f", 0.0681, 0.2579, 0.9435], ["C", "8f", 0.1065, 0.4054, 0.9095], ["C", "8f", 0.1878, 0.0214, 0.688], ["C", "8f", 0.2113, 0.4577, 0.2021], ["O", "8f", 0.0096, 0.2717, 0.9962], ["O", "8f", 0.098, 0.1263, 0.9195], ["O", "8f", 0.1042, 0.0627, 0.1819], ["O", "8f", 0.1276, 0.212, 0.3667], ["O", "8f", 0.1876, 0.0899, 0.6054]], "relaxed_in": "r²SCAN+U+rVV10 (U = 1 eV on Cr)", "starting_structure": "a measured one from the Crystallography Open Database"}, "ground_state": {"method": "r²SCAN+U+rVV10", "program": "our DFT code", "energy_above_hull_meV_per_atom": 135, "magnetic_order": "antiferromagnetic"}, "notes_on_the_results": {"notes": ["The remaining notes are on the crystal's structure and ground state.", "The electrons with a U may settle in several states, and this is the lowest that a search found in this cell."]}, "run_times": {"this_property": ["Our DFT code, r²SCAN+U+rVV10 single point with density of states (72 atoms, 4×4×4 k-mesh, 8×8×8 k-mesh for the density of states, spin-polarised): 12 min on 16 vCPUs (AMD EPYC)."]}}